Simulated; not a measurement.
{"formula": "Sc7Pd2Te2", "space_group": "Imm2", "property": "a calculation that gave no result", "of": {"calculation": "the spins' linear response", "settings": {"transition": "Curie", "functional": "r2SCAN"}}, "method": {"name": "the spins' linear response, for the crystal as relaxed in r²SCAN", "program": "dft"}, "caution": "The crystal's structure or ground state is in some doubt; see the notes after the results.", "structure": {"cell": {"a": 3.77, "b": 14.527, "c": 9.049}, "sites": [["Sc", "2a", 0, 0, 0], ["Sc", "4d", 0, 0.1293, 0.4123], ["Sc", "4d", 0, 0.3161, 0.6253], ["Sc", "4d", 0, 0.3566, 0.2659], ["Pd", "4d", 0, 0.2366, 0.9347], ["Te", "2a", 0, 0, 0.6622], ["Te", "2b", 0, 0.5, 0.7608]], "relaxed_in": "r²SCAN", "starting_structure": "a calculated one, made by putting other elements into a structure from the Materials Project or the Crystallography Open Database and relaxing it with the learned potential PET-OMat"}, "ground_state": {"method": "r²SCAN", "program": "dft", "energy_above_hull_meV_per_atom": 10, "magnetic_order": "ferromagnetic", "kind_of_order_is_decided_in_this_method": false}, "notes_on_the_results": {"notes": ["The calculation in r²SCAN gave no ordering temperature. On the response's finer mesh some of its spins lose over half of their moment, which makes it another magnetic state, so there are no values.", "The remaining notes are on the crystal's structure and ground state.", "The magnetic order is undecided, since the lowest states are too close to rank with confidence. DFT often gives a metal weak moments that the real one lacks, so this one's may not be real."]}, "run_times": {"this_calculation": ["r²SCAN single point (11 atoms, 81 k-points, spin-polarised, light settings): 74 s on 4 vCPUs (AMD EPYC).", "r²SCAN single point with exchange couplings (11 atoms, 540 k-points, spin-polarised): 97 min on 16 vCPUs (AMD EPYC).", "Together these used 26 vCPU-hours."]}}